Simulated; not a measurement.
{"formula": "Rb2Mg3ScF12", "space_group": "R-3m", "property": "Bader charges", "method": {"name": "r²SCAN, with Bader's analysis of the density", "program": "our DFT code", "known_error": "In our tests on over 100 crystals, our DFT code's and VASP's mean charges of an element differed by 0.01 e in the median, and by about 0.3 e at most, in perchlorates, where our DFT code's match a calculation with all the electrons."}, "notes": ["A Bader charge is not an oxidation state: in a salt it's usually smaller, and in an alloy it also counts how the atoms share the space.", "Our own script averages the atoms' charges, and gives any maximum of the density on a bond between two like atoms of a non-metal or metalloid to those atoms.", "Electrons between the atoms, as in an electride, count as an atom's unless the density has a maximum there.", "The remaining notes are on the crystal's structure and ground state.", "r²SCAN can give a metal moments that are too large, or that the real one lacks, and can choose the wrong order."], "caution": "The crystal's structure or ground state is in some doubt; see the notes after the results.", "structure": {"cell": {"a": 7.286, "c": 18.214}, "sites": [["Rb", "6c", 0, 0, 0.3803], ["Mg", "9d", 0.5, 0, 0.5], ["Sc", "3a", 0, 0, 0], ["F", "18h", 0.13, 0.87, 0.1883], ["F", "18h", 0.1328, 0.8672, 0.9393]], "relaxed_in": "r²SCAN", "starting_structure": "a calculated one from the Alexandria database"}, "values": {"mean_charges_e": {"Rb": 0.94, "Mg": 1.79, "Sc": 2.25, "F": -0.79}, "mean_basin_volumes_Å3": {"Rb": 30.7, "Mg": 4.3, "Sc": 8.0, "F": 16.2}}, "ground_state": {"method": "r²SCAN", "program": "our DFT code", "energy_above_hull_meV_per_atom": 59, "magnetic_order": "ferromagnetic", "kind_of_order_is_decided_in_this_method": false}, "notes_on_the_results": {"notes": ["The remaining notes are on the crystal's structure and ground state.", "The magnetic order is undecided, since a rougher run with opposed spins, which are slight within the atomic spheres, ended near or below parallel spins and wasn't followed up.", "The ground state's Fermi level lies about 0.1 eV below a gap of about 7.3 eV, with 1 hole between them for every 18 atoms. The crystal's carriers and moments are those of holes in its anions' p bands. A functional without exact exchange spreads such holes too far, and so can a hybrid on the same symmetric structure. A real crystal would probably trap them, on single anions or in bonds between two, and not be a magnetic metal."]}, "run_times": {"this_property": ["Our DFT code, r²SCAN single point with Bader charges (18 atoms, 400 k-points, spin-polarised): 54 s on 16 vCPUs (Intel Xeon)."]}}